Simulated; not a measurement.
{"formula": "FeVO4", "space_group": "I-4", "property": "band gap", "method": {"name": "HSE06, without phonons or spin–orbit coupling", "program": "dft", "known_error": "In our tests on 44 magnetic insulators of 3d metals, HSE06 missed the measured gap, mostly an edge of absorption, by 0.7 eV on average, and was usually too wide."}, "notes": ["Whether the gap is direct is judged in the zone of the magnetic cell, which is twice as large as the crystal's primitive cell and folds its bands.", "Excitations within a partly filled d shell can absorb light far below this gap.", "The remaining notes are on the crystal's structure and ground state.", "r²SCAN+U can choose the wrong magnetic order, or give one to a crystal that really has none."], "caution": "The crystal's structure or ground state is in some doubt; see the notes after the results.", "structure": {"cell": {"a": 5.646, "c": 8.186}, "sites": [["Fe", "2a", 0, 0, 0], ["V", "2c", 0, 0.5, 0.25], ["O", "8g", 0.0645, 0.2615, 0.1302]], "relaxed_in": "r²SCAN+U (U = 2.5 eV on Fe and 1 eV on V)", "starting_structure": "a calculated one from the Alexandria database"}, "values": {"band_gap_eV": 3.91, "gap_type": "direct", "least_direct_gap_eV": 3.91, "sizes_of_the_largest_moments_within_atomic_spheres_μB": {"Fe": 3.83}}, "measured": ["Measured on FeVO4 (phase I, P-1): band gap 2.1 eV.", "Measured on FeVO4 (P-1): optical gap 2.1 eV.", "Measured on FeVO4 (P-1): ordered moment 4.51 μB (for Fe, the largest of three sites, along the ellipse's major axis, at 2 K, by neutron diffraction)."], "ground_state": {"method": "r²SCAN+U", "program": "dft", "energy_above_hull_meV_per_atom": 60, "band_gap_eV": 2.9, "magnetic_order": "antiferromagnetic"}, "notes_on_the_results": {"notes": ["The remaining notes are on the crystal's structure and ground state.", "Another structure of this formula, a measured one (COD 1525160) in space group P-1, lies 60 meV per atom below the crystal."]}, "run_times": {"this_property": ["HSE06 single point with band energies (12 atoms, 32 k-points, bands at 1 k-point, spin-polarised): 25 s on 16 vCPUs (Intel Xeon)."]}}